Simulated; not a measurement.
{"film": "Mo3Si", "face": "Mo₃Si(110)", "precursor": "MoCl4", "co_reactants": ["SiHCl3", "H2"], "about": "A calculated cycle of thermal atomic layer deposition (ALD), in growth on one face of the film itself, so it says nothing of nucleation on another material. Its values are calculated, and use a measurement only where they say so. The precursor and the process may never have been tried, and volatility wasn't calculated. * marks an adsorbed species, (g) a gas and (s) a solid. Formulas show which atoms are joined, and no multiple bonds.", "caveat": "In rev-vdW-DF2's tests of this slab with Cl, CO and an adatom, a finer k-mesh than the energies' moved an energy of adsorption by up to 0.008 eV (0.5%), a wider cell (where the site was the same) by 0.005 eV (0.3%), and more held layers by 0.05 eV (3.1%), where the percentages are of those energies' mean size.", "series": ["Thermal ALD on Mo₃Si(110) with SiHCl3 and then H2, in which the metal's precursor changes", "Thermal ALD on Mo₃Si(110) from MoCl4, in which the co-reactant changes", "Thermal ALD from MoCl4 and SiHCl3 and then H2, in which the film or its face changes"], "conditions": "MoCl4 at 10 Pa for 2 s, then SiHCl3 at 100 Pa for 10 s, then H2 at 100 Pa for 10 s, each followed by 5 s in vacuum. Single MoCl4 units are in equilibrium with larger molecules, which are taken to land as such units with no barrier.", "method": {"slab": "The slab was cut from the crystal at rev-vdW-DF2's lattice (a = 4.891 Å), and is 6.7 Å thick, with its lowest 44% of atoms held and Si outermost. In rev-vdW-DF2 it had the lowest surface energy of 15 endings of 5 low-index faces that aren't polar, each in its smallest cell, at chemical potentials midway between those of the film's equilibria with its two neighbouring solids.", "dft": "Plane-wave PAW DFT in our DFT code. Each adsorbed fragment and each step was calculated alone on a slab about 11 to 14 Å wide. Learned potentials proposed poses and paths, and rev-vdW-DF2 gave the structures and the adsorbates' harmonic vibrations. r²SCAN+rVV10, optB88-vdW and RPBE are single points on those. optB88-vdW is close kin to rev-vdW-DF2, so their agreement shows little. RPBE has no dispersion, and can leave a molecule unbound on those structures, which acts as a false barrier to its landing, so its kinetics means little for bulky precursors.", "network": "The steps were listed by rule: the loss of each ligand, the scissions of small fragments, chosen transfers of H and of ligands, and the ways to volatile products. A step outside that list may be faster. A metal complex or silane that any of our cycles doses is taken only in the pose in which it lands, even where a step makes it on the face. Some have a form that is lower by 0.2 to about 2 eV, so such a step can be far too slow.", "rates": "Harmonic transition-state theory, on the adsorbates' own modes less a saddle's lowest, with those under 50 cm⁻¹ raised to that, and ideal gases with their full entropy. There's no tunnelling, and equivalent paths count once. Diffusion and a molecule's landing in its adsorbed state are assumed to have no barrier. An atom joins or leaves a solid, with no barrier, as a bare adatom. On a flat face a lone one usually lies well above the solid, so the last ligand may leave more easily at a real step or island. A metal atom can also do so with one of the face's O, as at a kink, and in a further run with one halogen. Either can give etching, which may or may not be real. Where DFT's layers of a compound film's own elements, or of Al or Zn, gather into islands, atoms also pass straight between those and the solids, which can speed etching as well as growth, though a step's values are a lone adatom's. Other atoms first have to leave theirs.", "simulation": "Our own mean-field rate equations, with 15 sites a nm² and nothing fitted to measurements, ran from the clean face for up to 100 cycles. Residues can go on building up for thousands, so even a growth that isn't marked as still changing may later fall, or stop. By-products never return, one with a metal, Si or B but no C or H leaves no faster than its vapour pressure in that functional allows (where it isn't also a reactant, and the calculated solids and 100 Pa of O2 can make it up; RPBE's is often many powers of ten above the others', and can give false etching), and the face keeps its structure. In a cycle, residues stay on top and block the face, and a solid that their chemical potentials favour is only noted. The precursor was also run by itself, on the steps that all its cycles on this face share, and once more with its metal's carbides, nitrides, oxides and phosphides free to grow and one atomic layer of the film within reach. Any carbon of its own can also become graphite, with no barrier, in a third such run, and in no other. In those three its own O, and its N except on a nitride, are crowded as its other fragments are. No other solid has a surface of its own, so the model can miss the growth of an oxide that ends a real window. The cycles ended sooner only where they repeated exactly, or were very slow to integrate. Any others are marked as still changing if their deposit varied by over 5% plus 0.005 atoms a nm² in the last 30, unless they swing. A swing's mean can depend on the time steps. The metal and each calculated compound of the film's two elements can grow, with no barrier to nucleation or to mixing, though a bare metal atom reaches a compound only through its pure solid, and one atomic layer of the earlier film can react in each cycle, or in the whole of a reactant's run by itself. Many windows rest on that depth. Si or B that nothing takes up stays adsorbed, so its dose limits itself by assumption. Bare foreign adatoms that are under 1e-20 a site name no solid, unless the face also holds islands of them, or bare carbon chains.", "crowding": "A fragment's binding weakens as in DFT's layers of it, or of one with the same two or more atoms other than H, and steeply beyond the densest, which a small cell can make too sharp for a large ligand. Any other, and NH3, is raised by the layer's spreading pressure times its van der Waals footprint, and if it's volatile by at most its binding. Any attraction in DFT's layers is left out, unless single atoms gather into islands. A gas with a calculated vapour pressure counts as volatile above 1e-4 Pa, a sharp switch that can itself start or stop the growth. Only this cycle's own layers lend their curves, so another cycle on this face may crowd the same fragment differently. A molecule that may lie on top of the layer takes almost no room, so one that evaporates slowly can pile up past a layer. A metal complex's saddle is raised as its reactants are, and any other by the mean of its two sides. There are no hydrogen bonds between unlike species, so NH3 and H2O are hindered too much. In 5678 of our rev-vdW-DF2 calculations of a fragment or a saddle in a layer of another, made after this rule was chosen, the mean rise was 0.52 eV, and 0.80 eV by this rule, whose mean error was 0.50 eV (77% of the rises' mean size). 40% of those layers were of O, CO, Cl or F, and 75% on pure metals. A full layer can jam, since a step's products need their whole size in it, which can give a false lack of growth. Growth can be very sensitive to those sizes: making one residue 7% smaller cut one cycle's a hundredfold, and giving fragments that differ only in H their own sizes, in place of one, moved some onsets by over 200 K, in several functionals alike. The model also assumes that H crowds only H, that bare metal atoms crowd only each other, that a co-reactant's own O, N, halogen, Si, B, Al or Zn species crowd only each other (but for O beside a halide or oxide precursor), and that all the rest crowd each other. In DFT's layers those groups do crowd each other. The assumption stands in for a real layer's defects and for reactions on top of it, so the groups' amounts can add up to more than a real face holds. One further run has a single group."}, "checks_against_measurements": ["This model missed our pass mark against published processes (70% of each outcome right, and temperatures within 50 K, better than guessing their median and 75% in order). So did an earlier version, whose cases guided its changes. It ran at its own doses, on flat faces, and is fitted to no case, but wasn't built blind to any. Growth counted, self-limited or not, at any temperature that the paper tried, unless one foreign solid stayed favoured. The figures are rev-vdW-DF2's. Its new cases are too few for a pass. Of 6 processes that grew the metal, it grew it in 3, but all of those are just old cases with one more dose. In 6 that grew an oxide or a nitride, it grew no metal, but nothing else either. For 7 precursors, its temperatures of decomposition were a mean 219 K from the published ones (42% of the absolute temperature; +162 K with its sign), or 120 K (23%; +40 K) if their carbon can become graphite, against 85 K for guessing their median. Many of the published ones are only upper bounds, and one is disputed. On the old cases, which are no test of the changes, it grew the metal in 19 of the 24 that did (RPBE in 4, and rev-vdW-DF2 in 2 if every adsorbate crowds every other), and wrongly in 3 of the 11 that didn't. It was off by 78 K (16%; +58 K) in 18 lowest reported temperatures of growth, against 47 K for guessing, and by 267 K (50%; +255 K) in 8 of decomposition, or 126 K (24%; +37 K) with graphite, against 86 K. Temperatures outside 50 to 650 °C count as those ends, and without graphite 9 of the 15 precursors didn't decompose below 650 °C. Most of the processes that grew the metal burn the ligands of Ru, Rh or Ir, and none confirms the model's growth from a chloride, or of a silicide or an aluminide.", "Against the tabulated enthalpies of 26 whole reactions of 12 precursors (halides, carbonyls and RuO₄), for each molecule of precursor, the mean absolute error was 1.57 eV (47% of the mean size) in rev-vdW-DF2, 1.59 (47%) in r²SCAN+rVV10, 1.94 (57%) in optB88-vdW and 1.76 (52%) in RPBE. Every one was too far uphill in every method, so the methods' spread doesn't show this error. VASP repeated three of them in all but RPBE, and was a further 0.05 to 0.36 eV uphill (2% to 13% of the error). In rev-vdW-DF2, 93 differences between them of over 0.3 eV (5.1 on average) were 15% off, and 95% had the right sign. So rev-vdW-DF2 missed our pass mark (0.5 eV and 15%). For 3 that burn two precursors' ligands, the mean absolute error was 5.53 eV (8.9% of the mean size) in rev-vdW-DF2, 4.46 (7.1%) in r²SCAN+rVV10, 5.67 (9.1%) in optB88-vdW and 4.88 (7.8%) in RPBE. So rev-vdW-DF2 missed our pass mark (the same).", "Against 15 barriers of small molecules on Ru, Rh, Ir and NiAl, derived from measurements (three are those of functionals that match molecular beams, one of them RPBE), the mean absolute error was 0.41 eV (46% of the mean size) in rev-vdW-DF2, 0.50 (55%) in r²SCAN+rVV10, 0.35 (39%) in optB88-vdW and 0.16 (18%) in RPBE. On average rev-vdW-DF2 put the 7 from the gas 0.56 eV (77%) too low, the 5 splittings on the surface 0.29 eV (31%) too low and the 3 recombinations 0.28 eV (22%) too high. In rev-vdW-DF2, 29 differences between them of over 0.2 eV (0.87 on average) were 58% off, and 86% had the right sign. So rev-vdW-DF2 missed our pass mark (0.2 eV and 25%, with differences under 50% off and 85% right in sign). RPBE met it. Trends between faces are barely tested. No measured case had a halogen, a precursor or a large ligand, or was on Mo or a silicide.", "Against 9 binding energies of H, O and small molecules on Ru, Rh and Ir, derived from measurements, the mean absolute error was 0.33 eV (29% of the mean size) in rev-vdW-DF2, 0.49 (43%) in r²SCAN+rVV10, 0.33 (29%) in optB88-vdW and 0.29 (25%) in RPBE. In rev-vdW-DF2, all of them were too strong. RPBE's error is mostly that of NH₃ and two alkanes, which it binds too weakly or not at all. In rev-vdW-DF2, 7 differences between them of over 0.2 eV (0.61 on average) were 25% off, and 100% had the right sign. So rev-vdW-DF2 missed our pass mark (0.2 eV and 25%, with differences under 50% off and 85% right in sign). Trends between faces are barely tested. No measured case had a halogen, a precursor or a large ligand, or was on Mo or a compound."], "this_network": {"fragments": 25, "steps": {"with a saddle": 31, "with no saddle on their lowest proposed path": 1, "with an estimated top": 1, "dropped, since a fragment of theirs falls apart by itself": 1}, "layers": 7}, "how_steps_are_given": "Each functional's list is the reaction energy and the barrier (electronic, in eV), and log10 of the rate constant per second at 200, 300 and 400 °C. All are for the bare face, and count from reactants that lie apart, so crowding changes them. A rate is the constant times each reactant's coverage, and a landing's is for one site at its dose's pressure. The bonds and the prefactor are rev-vdW-DF2's, and the prefactor goes with the electronic barrier at 300 °C. The lists of fastest steps rank only scissions, chosen transfers and desorption, and not additions or most other reverse steps, which may be faster.", "cycle": {"simulation": "rev-vdW-DF2's at 275 °C", "outcome": "self-limited growth, off the film's composition; a dose converts or removes nearly all of the main solid within reach, so the amounts may depend on that assumed depth", "its last cycle's balance for each Mo atom, to two figures, without traces but with side reactions, which an endless supply of gas can make huge": "MoCl4(g) + 14 SiHCl3(g) → MoSi2(s) + 9.5 SiCl4(g) + 2 SiCl2(g) + 5.5 H2(g) + 2.5 HCl(g)", "route": "One closed route along that cycle's net flows, for one unit of MoSi2. Others run beside it, so its net reaction needn't be the balance. On balance this route takes up no H2.", "net": {"reaction": "MoCl4(g) + 12 SiHCl3(g) → MoSi2(s) + 10 SiCl4(g) + 6 H2(g)", "electronic energy, and free energy at 200, 300 and 400 °C with each gas at 1 bar, in eV": {"rev-vdW-DF2": [-3.88, -4.47, -4.54, -4.62], "r²SCAN+rVV10": [-3.8, -4.39, -4.46, -4.54], "optB88-vdW": [-3.2, -3.78, -3.86, -3.94], "RPBE": [-2.52, -3.1, -3.18, -3.26]}, "agreement": "The functionals agree on the sign at 300 °C, where they differ by up to 1.36 eV, or 34% of its mean size.", "by_other_methods": {"about": "Enthalpy at 298 K, partly from measurement. The gases and the solid's free atoms are in each method, in Gaussians, with rev-vdW-DF2's vibrations. The atoms condense by their elements' measured enthalpies of sublimation (CRC Handbook, 2000), and a compound forms from its elements in rev-vdW-DF2. It has no spin–orbit coupling, whose lowering of a heavy atom would put deposition further downhill. No rate or simulation uses it. Against the tabulated enthalpies of 12 reductions of gaseous halides and oxides by H₂, the mean absolute error was 0.46 eV (20% of the mean size) in ωB97M-V, 0.55 (23%) in ωB97M(2) and 0.35 (15%) in CCSD(T). So ωB97M-V missed our pass mark (0.5 eV and 15%). On the 26 reactions by which the slabs' methods were checked, the mean absolute error was 0.72 eV (21% of the mean size) in ωB97M-V, 0.85 (25%) in ωB97M(2) and 0.32 (9.4%) in CCSD(T). On the 3 that burn ligands, the mean absolute error was 1.68 eV (2.7% of the mean size) in ωB97M-V, 1.68 (2.7%) in ωB97M(2) and 0.32 (2.1%) in CCSD(T) (on the 1 that gave a value). No scored case had Rh or Ir.", "enthalpy_at_25_°C_eV": {"CCSD(T)": -5.29, "ωB97M-V": -5.07, "ωB97M(2)": -4.85}}}, "doses": [{"dose": "MoCl4", "sum": "1/2 MoSi2(s) + MoCl4(g) → 3/2 Mo(s) + SiCl4(g)", "steps": [{"step": "MoCl4(g) → MoCl4*", "rev-vdW-DF2": [-3.28, 0.0, 3.7, 3.7, 3.6], "r²SCAN+rVV10": [-2.98, 0.0, 3.7, 3.7, 3.6], "optB88-vdW": [-3.21, 0.0, 3.7, 3.7, 3.6], "RPBE": [-1.45, 0.0, 3.7, 3.7, 3.6]}, {"step": "MoCl4* → MoCl3* + Cl*, with no saddle by assumption", "note": "Many starts of MoCl4* fell apart as they relaxed on the learned potential PET-MAD, so the simulation lets it split and rejoin with no saddle, beside any path that has one. DFT didn't test that.", "reaction_energy_eV": {"rev-vdW-DF2": -0.46, "r²SCAN+rVV10": -0.47, "optB88-vdW": -0.4, "RPBE": -0.43}}, {"step": "MoCl3* → MoCl2* + Cl*", "note": "Its lowest proposed path had no saddle. Any further barrier is the height of a pose on that path over the lowest one.", "rev-vdW-DF2": [0.0, 0.2, 11.2, 11.7, 12.0], "r²SCAN+rVV10": [-0.02, 0.22, 11.0, 11.5, 11.9], "optB88-vdW": [0.01, 0.2, 11.2, 11.7, 12.0], "RPBE": [-0.05, 0.2, 11.2, 11.6, 12.0], "log10_prefactor": 13.4}, {"step": "MoCl2* → MoCl* + Cl*", "rev-vdW-DF2": [0.21, 0.35, 9.5, 10.2, 10.6], "r²SCAN+rVV10": [0.24, 0.43, 8.7, 9.4, 10.0], "optB88-vdW": [0.21, 0.33, 9.7, 10.3, 10.8], "RPBE": [-0.05, 0.15, 11.7, 11.9, 12.1], "bonds_at_the_saddle": "Mo–Cl 4.00 Å", "log10_prefactor": 13.2}, {"step": "MoCl* → Mo* + Cl*", "rev-vdW-DF2": [0.91, 0.98, 1.8, 3.6, 4.9], "r²SCAN+rVV10": [1.0, 1.1, 0.5, 2.6, 4.0], "optB88-vdW": [0.93, 0.98, 1.8, 3.6, 4.9], "RPBE": [1.07, 1.15, 0.0, 2.1, 3.6], "bonds_at_the_saddle": "Mo–Cl 4.04 Å", "log10_prefactor": 12.3}, {"step": "Mo* → Mo(s)", "reaction_energy_eV": {"rev-vdW-DF2": -1.19, "r²SCAN+rVV10": -1.27, "optB88-vdW": -1.19, "RPBE": -1.09}}, {"step": "5/7 MoSi2(s) → 1/7 Mo5Si3(s) + Si*", "times": "7/10", "reaction_energy_eV": {"rev-vdW-DF2": 0.2, "r²SCAN+rVV10": 0.25, "optB88-vdW": 0.17, "RPBE": 0.26}}, {"step": "3/4 Mo5Si3(s) → 5/4 Mo3Si(s) + Si*", "times": "2/15", "reaction_energy_eV": {"rev-vdW-DF2": 0.36, "r²SCAN+rVV10": 0.43, "optB88-vdW": 0.37, "RPBE": 0.46}}, {"step": "Mo3Si(s) → 3 Mo(s) + Si*", "times": "1/6", "reaction_energy_eV": {"rev-vdW-DF2": 0.87, "r²SCAN+rVV10": 1.03, "optB88-vdW": 0.8, "RPBE": 0.95}}, {"step": "Cl* + Si* → SiCl*", "rev-vdW-DF2": [0.14, 0.37, 8.5, 9.2, 9.6], "r²SCAN+rVV10": [0.07, 0.43, 7.8, 8.7, 9.2], "optB88-vdW": [0.07, 0.35, 8.7, 9.4, 9.8], "RPBE": [-0.12, 0.26, 9.6, 10.1, 10.5], "bonds_at_the_saddle": "Si–Cl 2.30 Å", "log10_prefactor": 12.5}, {"step": "SiCl* + Cl* → SiCl2*", "rev-vdW-DF2": [-0.01, 0.41, 8.0, 8.8, 9.3], "r²SCAN+rVV10": [0.02, 0.48, 7.3, 8.2, 8.8], "optB88-vdW": [-0.05, 0.39, 8.2, 9.0, 9.5], "RPBE": [0.03, 0.33, 8.8, 9.5, 9.9], "bonds_at_the_saddle": "Cl–Si 2.25 Å", "log10_prefactor": 12.4}, {"step": "SiCl2* + Cl* → SiCl3*", "rev-vdW-DF2": [-0.09, 0.25, 10.3, 10.8, 11.1], "r²SCAN+rVV10": [-0.09, 0.33, 9.4, 10.0, 10.5], "optB88-vdW": [-0.14, 0.22, 10.6, 11.0, 11.3], "RPBE": [-0.15, 0.29, 9.8, 10.4, 10.8], "bonds_at_the_saddle": "Si–Cl 3.01 Å", "log10_prefactor": 12.9}, {"step": "SiCl3* + Cl* → SiCl4*", "note": "Its top is the highest of several saddles.", "rev-vdW-DF2": [1.21, 1.47, -3.3, -0.5, 1.4], "r²SCAN+rVV10": [1.04, 1.39, -2.5, 0.1, 2.0], "optB88-vdW": [1.14, 1.47, -3.3, -0.5, 1.4], "RPBE": [0.78, 1.41, -2.6, 0.0, 1.9], "bonds_at_the_saddle": "Si–Cl 2.14 Å", "log10_prefactor": 12.4}, {"step": "SiCl4* → SiCl4(g)", "rev-vdW-DF2": [0.43, 0.43, 11.7, 12.3, 12.7], "r²SCAN+rVV10": [0.47, 0.47, 11.3, 11.9, 12.4], "optB88-vdW": [0.54, 0.54, 10.6, 11.3, 11.9], "RPBE": [-0.3, 0.0, 13.0, 13.1, 13.1], "log10_prefactor": 16.1}]}, {"dose": "SiHCl3", "sum": "3/2 Mo(s) + 12 SiHCl3(g) → 3/2 MoSi2(s) + 9 SiCl4(g) + 6 H2(g)", "steps": [{"step": "SiHCl3(g) → SiHCl3*", "times": "12", "rev-vdW-DF2": [-0.49, 0.0, 4.8, 4.8, 4.8], "r²SCAN+rVV10": [-0.52, 0.0, 4.8, 4.8, 4.8], "optB88-vdW": [-0.56, 0.0, 4.8, 4.8, 4.8], "RPBE": [0.21, 0.21, -0.8, -0.2, 0.3]}, {"step": "SiHCl3* → SiCl3* + H*", "times": "12", "rev-vdW-DF2": [-0.91, 0.0, 12.1, 12.1, 12.1], "r²SCAN+rVV10": [-0.84, 0.0, 12.2, 12.2, 12.2], "optB88-vdW": [-0.79, 0.02, 11.9, 11.9, 11.9], "RPBE": [-0.56, 0.09, 11.1, 11.3, 11.4], "bonds_at_the_saddle": "Si–H 1.53 Å", "log10_prefactor": 12.1}, {"step": "SiCl3* → SiCl2* + Cl*", "times": "3", "rev-vdW-DF2": [0.09, 0.33, 9.5, 10.1, 10.6], "r²SCAN+rVV10": [0.09, 0.42, 8.7, 9.4, 10.0], "optB88-vdW": [0.14, 0.35, 9.3, 10.0, 10.4], "RPBE": [0.15, 0.45, 8.3, 9.2, 9.7], "bonds_at_the_saddle": "Si–Cl 3.01 Å", "log10_prefactor": 13.1}, {"step": "SiCl2* → SiCl* + Cl*", "times": "3", "rev-vdW-DF2": [0.01, 0.42, 8.3, 9.1, 9.6], "r²SCAN+rVV10": [-0.02, 0.46, 7.8, 8.7, 9.3], "optB88-vdW": [0.05, 0.44, 8.1, 8.9, 9.5], "RPBE": [-0.03, 0.31, 9.5, 10.0, 10.4], "bonds_at_the_saddle": "Cl–Si 2.25 Å", "log10_prefactor": 12.7}, {"step": "SiCl* → Cl* + Si*", "times": "3", "rev-vdW-DF2": [-0.14, 0.24, 10.0, 10.4, 10.7], "r²SCAN+rVV10": [-0.07, 0.36, 8.7, 9.3, 9.8], "optB88-vdW": [-0.07, 0.27, 9.6, 10.1, 10.5], "RPBE": [0.12, 0.39, 8.4, 9.1, 9.6], "bonds_at_the_saddle": "Si–Cl 2.30 Å", "log10_prefactor": 12.5}, {"step": "SiCl3* + Cl* → SiCl4*", "times": "9", "values": "as above"}, {"step": "SiCl4* → SiCl4(g)", "times": "9", "values": "as above"}, {"step": "1/2 Mo(s) + Si* → 1/2 MoSi2(s)", "times": "3", "reaction_energy_eV": {"rev-vdW-DF2": -0.33, "r²SCAN+rVV10": -0.4, "optB88-vdW": -0.3, "RPBE": -0.4}}, {"step": "2 H* → H2*", "times": "6", "rev-vdW-DF2": [-0.2, 0.04, 13.0, 13.1, 13.1], "r²SCAN+rVV10": [-0.16, 0.1, 13.0, 13.1, 13.1], "optB88-vdW": [-0.27, 0.0, 13.0, 13.1, 13.1], "RPBE": [-0.3, 0.0, 13.0, 13.1, 13.1], "bonds_at_the_saddle": "H–H 1.39 Å", "log10_prefactor": 13.4}, {"step": "H2* → H2(g)", "times": "6", "rev-vdW-DF2": [0.38, 0.38, 11.6, 12.2, 12.5], "r²SCAN+rVV10": [0.45, 0.45, 10.9, 11.5, 12.0], "optB88-vdW": [0.32, 0.32, 12.2, 12.6, 12.9], "RPBE": [0.16, 0.16, 13.0, 13.1, 13.1], "log10_prefactor": 15.5}]}]}, "competing_reactions": {"fastest_steps_of_each_reactant_and_ligand": {"MoCl4*": [{"step": "MoCl4* → MoCl3* + Cl*, with no saddle by assumption", "values": "as above"}, {"step": "MoCl4* → MoCl3* + Cl*", "rev-vdW-DF2": [-0.46, 0.12, 11.7, 11.9, 12.1], "r²SCAN+rVV10": [-0.47, 0.12, 11.7, 11.9, 12.1], "optB88-vdW": [-0.4, 0.17, 11.1, 11.4, 11.7], "RPBE": [-0.43, 0.19, 10.9, 11.3, 11.5], "bonds_at_the_saddle": "Mo–Cl 2.88 Å", "log10_prefactor": 13.0}, {"step": "MoCl4* + Si* → MoCl3* + SiCl*", "rev-vdW-DF2": [-0.32, 0.56, 7.0, 8.1, 8.8], "r²SCAN+rVV10": [-0.39, 0.62, 6.4, 7.6, 8.4], "optB88-vdW": [-0.33, 0.57, 6.9, 8.0, 8.7], "RPBE": [-0.55, 0.41, 8.6, 9.4, 9.9], "bonds_at_the_saddle": "Mo–Cl 3.43 Å, Cl–Si 2.50 Å", "log10_prefactor": 13.0}, {"step": "MoCl4* → MoCl4(g)", "rev-vdW-DF2": [3.28, 3.28, -15.5, -9.6, -5.4], "r²SCAN+rVV10": [2.98, 2.98, -12.2, -6.9, -3.2], "optB88-vdW": [3.21, 3.21, -14.7, -9.0, -4.9], "RPBE": [1.45, 1.45, 4.1, 6.5, 8.3], "log10_prefactor": 19.3}], "SiHCl3*": [{"step": "SiHCl3* → SiCl3* + H*", "values": "as above"}, {"step": "SiHCl3* → SiHCl2* + Cl*", "note": "Its top is the highest of several saddles.", "rev-vdW-DF2": [-1.01, 0.01, 12.0, 12.0, 12.0], "r²SCAN+rVV10": [-0.93, 0.0, 12.0, 12.0, 12.0], "optB88-vdW": [-0.89, 0.02, 11.8, 11.8, 11.9], "RPBE": [-0.76, 0.08, 11.1, 11.3, 11.4], "bonds_at_the_saddle": "Si–Cl 2.04 Å", "log10_prefactor": 12.0}, {"step": "SiHCl3* → SiHCl3(g)", "rev-vdW-DF2": [0.49, 0.49, 11.2, 12.0, 12.5], "r²SCAN+rVV10": [0.52, 0.52, 10.9, 11.7, 12.2], "optB88-vdW": [0.56, 0.56, 10.5, 11.3, 11.9], "RPBE": [-0.21, 0.0, 13.0, 13.1, 13.1], "log10_prefactor": 16.2}], "H2*": [{"step": "H2* → H2(g)", "values": "as above"}, {"step": "H2* → 2 H*", "rev-vdW-DF2": [0.2, 0.24, 10.7, 11.1, 11.3], "r²SCAN+rVV10": [0.16, 0.26, 11.1, 11.4, 11.6], "optB88-vdW": [0.27, 0.27, 9.9, 10.4, 10.7], "RPBE": [0.3, 0.3, 9.7, 10.2, 10.6], "bonds_at_the_saddle": "H–H 1.39 Å", "log10_prefactor": 13.2}, {"step": "H2* + Cl* → HCl* + H*", "rev-vdW-DF2": [1.06, 1.06, 2.7, 4.7, 6.2], "r²SCAN+rVV10": [1.06, 1.12, 2.1, 4.0, 5.3], "optB88-vdW": [1.11, 1.11, 2.3, 4.3, 5.8], "RPBE": [1.02, 1.02, 3.2, 5.1, 6.5], "bonds_at_the_saddle": "H–H 1.17 Å, H–Cl 1.47 Å", "log10_prefactor": 14.1}]}, "the_precursor_alone": {"about": "One dose and purge of the precursor on the clean face at 400 °C, in rev-vdW-DF2's simulation.", "gases_given_off_less_taken_up_per_nm2": {"MoCl4(g)": -5.7, "SiCl4(g)": 3.8, "MoCl3(g)": 0.025}, "left_on_each_nm2": {"Cl*": 5.3, "MoCl3*": 0.68, "MoCl2*": 0.18}, "one_of_its_routes": "MoCl4(g) → Mo(s) + 4 Cl*", "steps": [{"step": "MoCl4(g) → MoCl4*", "values": "as above"}, {"step": "MoCl4* → MoCl3* + Cl*, with no saddle by assumption", "values": "as above"}, {"step": "MoCl3* → MoCl2* + Cl*", "values": "as above"}, {"step": "MoCl2* → MoCl* + Cl*", "values": "as above"}, {"step": "MoCl* → Mo* + Cl*", "values": "as above"}, {"step": "Mo* → Mo(s)", "values": "as above"}]}, "by_thermodynamics": {"about": "Each reactant's most favourable overall reaction by itself or with the film, whatever its rate, among the calculated solids and this network's gases, by rev-vdW-DF2's free energy at 300 °C.", "MoCl4": {"reaction": "1/5 Mo3Si(s) + MoCl4(g) → 8/5 MoCl2(s) + 1/5 SiCl4(g)", "electronic energy, and free energy at 200, 300 and 400 °C with each gas at 1 bar, in eV": {"rev-vdW-DF2": [-2.3, -1.29, -1.09, -0.89], "r²SCAN+rVV10": [-2.2, -1.19, -0.99, -0.8], "optB88-vdW": [-2.41, -1.4, -1.2, -1.01], "RPBE": [-1.04, -0.03, 0.17, 0.37]}, "agreement": "The functionals disagree on the sign at 300 °C, where they differ by up to 1.37 eV, or 159% of its mean size."}, "SiHCl3": {"reaction": "5/16 Mo3Si(s) + SiHCl3(g) → 3/16 Mo5Si3(s) + 3/4 SiCl4(g) + 1/2 H2(g)", "electronic energy, and free energy at 200, 300 and 400 °C with each gas at 1 bar, in eV": {"rev-vdW-DF2": [-0.18, -0.26, -0.27, -0.28], "r²SCAN+rVV10": [-0.19, -0.27, -0.28, -0.29], "optB88-vdW": [-0.14, -0.21, -0.22, -0.23], "RPBE": [-0.11, -0.18, -0.2, -0.21]}, "agreement": "The functionals agree on the sign at 300 °C, where they differ by up to 0.08 eV, or 33% of its mean size."}, "H2": "none"}, "decomposition_in_the_gas": {"method": "Single points in Gaussian bases in our DFT code, on PBE0-D3(BJ) structures, for the single steps that a search with the learned potential OrbMol-v2 found likeliest. Saddles have transition-state theory's rates, and bonds that break without one a ceiling, from rejoining at every collision. The rates are for 10 Pa of the vapour in 100 Pa of N2, and are forward ones alone, so less is lost where the products rejoin. Surfaces, chains and routes of several steps aren't counted, and can be far faster. Against 5 measured rates of silanes' and aluminium alkyls' eliminations at high pressure, the rates were off by a mean factor of 18.1 in ωB97M-V, 19.8 in PBE0-D3(BJ) and 86.0 in r²SCAN-D4. As free-energy barriers, in ωB97M-V, 8 differences between them of over 0.2 eV (0.68 on average) were 29% off, and 100% had the right sign. So ωB97M-V missed our pass mark (tenfold, with differences under 50% off and 85% right in sign). No transition metal's rate was checked, nor the slowing at low pressure. These rates aren't in the simulation.", "MoCl4": {"fastest_at_400_°C": "MoCl4 → MoCl3 + Cl", "log10 of a ceiling on the calculated channels' forward rate per second at 200, 300 and 400 °C": {"ωB97M-V": [-19.1, -13.3, -9.4], "PBE0-D3(BJ)": [-20.2, -14.2, -10.2], "r²SCAN-D4": [-22.6, -16.1, -11.7], "ωB97M(2)": [-20.0, -14.1, -10.0], "CCSD(T)": [-18.8, -13.1, -9.2]}}, "SiHCl3": {"fastest_at_400_°C": "SiHCl3 → SiCl2 + HCl", "log10 of the calculated channels' forward rate per second at 200, 300 and 400 °C": {"ωB97M-V": [-18.0, -12.5, -8.6], "PBE0-D3(BJ)": [-16.2, -11.0, -7.4], "r²SCAN-D4": [-15.6, -10.5, -7.0], "ωB97M(2)": [-18.8, -13.1, -9.2], "CCSD(T)": [-18.4, -12.8, -8.9]}}, "H2": {"fastest_at_400_°C": "H2 → 2 H", "log10 of a ceiling on the calculated channels' forward rate per second at 200, 300 and 400 °C": {"ωB97M-V": [-39.8, -31.6, -25.8], "PBE0-D3(BJ)": [-38.0, -30.1, -24.5], "r²SCAN-D4": [-39.4, -31.3, -25.6], "ωB97M(2)": [-39.8, -31.6, -25.8], "CCSD(T)": [-40.2, -31.9, -26.1]}}}}, "simulated_growth": {"about": "Simulated every 25 °C. Growth is the metal's atoms a nm² in the last cycle, and counts from 0.15. It's unlimited, as in chemical vapour deposition, if it's over 30 or if a dose of the precursor by itself still deposits over a quarter as much after 200 to 1,900 s of it, on the shared steps, which lack any traps or routes that this cycle's add. That deposit may then still be changing, by tenfold or more. What one reactant deposits otherwise is named at about that share, and etching is a net loss of the metal. Such rates assume an endless supply of gas. Self-limited growth needn't be saturated, since the cycle may clear the residues that stop a reactant by itself. A window is where growth is self-limited, the metal's share of the deposit is within 9 at.% of the film's, the precursor doesn't go on depositing with its residues, and no foreign solid is named. One is named only if it's favoured at the end of every dose (in unlimited growth, of the precursor's), among the elements and the incomplete set of compounds, nearly all binary, that were calculated. The face also has to hold over one atom a nm² of each of its foreign elements, even if only in whole ligands, so a solid may be favoured within a window too. Of several, the one that gains most for each of its atoms is named, though another may be more stable. All four functionals put every checked deposition from a halide, a carbonyl or RuO4 too far uphill, by about half of its enthalpy's mean size, so a lack of growth, or etching, may be false even where they agree.", "doubt": "Whether the film grows up to 400 °C in rev-vdW-DF2 is reversed if a metal atom can join or leave the film with one halogen, as at a kink. In rev-vdW-DF2 at 150 to 400 °C a dose converts or removes nearly all of the main solid in the one layer within reach, so with a deeper reach it might go on. Whether rev-vdW-DF2 has a window rests on which adsorbates are assumed to crowd each other.", "rev-vdW-DF2": {"°C": [100, 150, 200, 250, 300, 350, 400], "Mo in a cycle": [0.05, 2.0, 6.1, 15, 15, 15, 14], "Si in a cycle": [0.03, 1.2, 5.8, 30, 30, 30, 28], "Mo from the precursor alone": [0.014, 0.011, 0.019, 0, 0, 0, -0.0062], "at_100_°C_where_the_cycles_give_no_growth": {"left_on_each_nm2": {"SiCl3*": 3.3, "MoCl3*": 2.4, "MoCl2*": 0.49, "Cl*": 0.24}, "most_limiting_step": "MoCl* → Mo* + Cl*, in the dose and purge of MoCl4. Its barrier on the bare face is 0.98 eV. Made ten times faster both ways, it raises the growth a few cycles later from 0.05 to 0.13, the most of 13 tried that pile up no residue. Over the last 20 of 200 more cycles the mean growth is 0.1 with that haste, and 0.05 without. It makes a bare adatom, which real growth may not need."}}, "r²SCAN+rVV10": {"outcomes": {"50 to 100 °C": "no growth of Mo3Si", "125 to 150 °C": "self-limited growth, off the film's composition", "175 to 625 °C": "self-limited growth, off the film's composition; a dose converts or removes nearly all of the main solid within reach, so the amounts may depend on that assumed depth", "650 °C": "etching; a dose converts or removes nearly all of the main solid within reach, so the amounts may depend on that assumed depth"}, "°C": [100, 150, 200, 250, 300, 350, 400], "Mo in a cycle": [0.017, 1.3, 6.3, 13, 18, 18, 16], "Si in a cycle": [0.034, 1.7, 11, 26, 36, 35, 32], "Mo from the precursor alone": [0, 0, 0.019, 0.025, 0, -0.0056, -0.05], "still_changing_in_the_last_cycle": "75 °C", "at_100_°C_where_the_cycles_give_no_growth": {"left_on_each_nm2": {"SiCl3*": 3.1, "MoCl2*": 2.0, "MoCl3*": 1.1, "Cl*": 0.28}, "most_limiting_step": "MoCl* → Mo* + Cl*, in the dose and purge of MoCl4. Its barrier on the bare face is 1.10 eV. Made ten times faster both ways, it raises the growth a few cycles later from 0.017 to 0.047, the most of 15 tried that pile up no residue. Over the last 20 of 200 more cycles the mean growth is 0.046 with that haste, and 0.017 without. It makes a bare adatom, which real growth may not need."}}, "optB88-vdW": {"outcomes": {"50 °C": "no growth of Mo3Si, with solid MoCl2 favoured", "75 to 100 °C": "no growth of Mo3Si", "175 to 650 °C": "self-limited growth, off the film's composition; a dose converts or removes nearly all of the main solid within reach, so the amounts may depend on that assumed depth"}, "°C": [100, 150, 200, 250, 300, 350, 400], "Mo in a cycle": [0.025, 1.0, 4.8, 12, 12, 12, 12], "Si in a cycle": [0.014, 0.43, 3.5, 21, 24, 22, 22], "Mo from the precursor alone": [0, 0.012, 0.018, 0, 0, 0, -0.013], "at_100_°C_where_the_cycles_give_no_growth": {"left_on_each_nm2": {"SiCl3*": 3.3, "MoCl3*": 2.5, "MoCl2*": 0.42, "Cl*": 0.26}, "most_limiting_step": "MoCl* → Mo* + Cl*, in the dose and purge of H2. Its barrier on the bare face is 0.98 eV. Made ten times faster both ways, it raises the growth a few cycles later from 0.026 to 0.085, the most of 14 tried that pile up no residue. Over the last 20 of 200 more cycles the mean growth is 0.054 with that haste, and 0.026 without. It makes a bare adatom, which real growth may not need."}}, "RPBE": {"outcomes": {"50 to 100 °C": "no growth of Mo3Si", "325 °C": "no growth of Mo3Si", "350 to 375 °C": "etching", "400 to 650 °C": "etching; a dose converts or removes nearly all of the main solid within reach, so the amounts may depend on that assumed depth"}, "°C": [100, 150, 200, 250, 300, 350, 400], "Mo in a cycle": [0.069, 0.62, 1.1, 0.59, 0.3, -0.27, -1.9], "Si in a cycle": [0.023, 0.15, 0.35, 0.21, 0.099, -0.091, -0.62], "Mo from the precursor alone": [0, 0, 0, -0.008, -0.096, "etches all within reach", "etches all within reach"], "at_100_°C_where_the_cycles_give_no_growth": {"left_on_each_nm2": {"MoCl*": 4.0, "Cl*": 1.1}, "most_limiting_step": "MoCl* → Mo* + Cl*, in the dose and purge of H2. Its barrier on the bare face is 1.15 eV. Made ten times faster both ways, it raises the growth a few cycles later from 0.069 to 0.12, the most of 9 tried that pile up no residue. Over the last 20 of 200 more cycles the mean growth is 0.12 with that haste, and 0.069 without. It makes a bare adatom, which real growth may not need."}}, "rev-vdW-DF2, if every adsorbate crowds every other": {"50 to 75 °C": "no growth of Mo3Si, with solid MoCl2 favoured", "100 to 125 °C": "no growth of Mo3Si", "150 to 250 °C": "self-limited growth, off the film's composition", "350 °C": "self-limited growth; a dose converts or removes nearly all of the main solid within reach, so the amounts may depend on that assumed depth", "375 to 650 °C": "self-limited growth, off the film's composition; a dose converts or removes nearly all of the main solid within reach, so the amounts may depend on that assumed depth"}, "rev-vdW-DF2, if a metal atom can join or leave the film with one halogen, as at a kink": {"50 to 75 °C": "no growth of Mo3Si", "125 °C": "self-limited growth; a dose converts or removes nearly all of the main solid within reach, so the amounts may depend on that assumed depth", "150 to 650 °C": "self-limited growth, off the film's composition; a dose converts or removes nearly all of the main solid within reach, so the amounts may depend on that assumed depth"}}, "one_simulated_cycle": {"about": "Cycle 4 of rev-vdW-DF2's simulation at 275 °C, on each nm². Only the largest amounts are given.", "doses": [{"dose": "MoCl4", "gases_given_off_less_taken_up": {"MoCl4(g)": -16, "SiCl4(g)": 13, "SiCl2(g)": 1.2}, "left_after_its_purge": {"Cl*": 3.7, "MoCl3*": 1.5}, "change_in_solids": {"Mo(s)": 19, "MoSi2(s)": -5.0}}, {"dose": "SiHCl3", "gases_given_off_less_taken_up": {"SiHCl3(g)": -210, "SiCl4(g)": 130, "H2(g)": 90, "SiCl2(g)": 30, "HCl(g)": 29, "MoCl4(g)": 0.52, "SiH2Cl2(g)": 0.025}, "left_after_its_purge": {"Cl*": 6.0, "Si*": 3.2, "SiCl3*": 0.77, "SiCl*": 0.34, "SiCl2*": 0.16}, "change_in_solids": {"MoSi2(s)": 20, "Mo(s)": -19}}, {"dose": "H2", "gases_given_off_less_taken_up": {"HCl(g)": 8.9, "H2(g)": -4.5, "SiHCl3(g)": 0.013}, "left_after_its_purge": {"Si*": 4.5}, "change_in_solids": {}}]}, "simulated_window_up_to_400_°C": {"rev-vdW-DF2": "none", "r²SCAN+rVV10": "none", "optB88-vdW": "125 to 150 °C", "RPBE": "125 to 300 °C", "agreement": "The functionals disagree on whether there is one.", "rev-vdW-DF2, if every adsorbate crowds every other": "275 to 350 °C", "rev-vdW-DF2, if a metal atom can join or leave the film with one halogen, as at a kink": "100 to 125 °C", "self-limited growth, without the window's other conditions": {"rev-vdW-DF2": "125 to 400 °C", "r²SCAN+rVV10": "125 to 400 °C", "optB88-vdW": "125 to 400 °C", "RPBE": "125 to 300 °C"}}}